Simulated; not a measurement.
{"formula": "NaSCN·2H2O", "space_group": "P-1", "property": "effective masses", "method": {"name": "r²SCAN+rVV10 without spin–orbit coupling or phonons, as the bare bands' conductivity masses, averaged over each edge's carriers at 300 K", "program": "The DFT code and BoltzTraP2 26.3.1", "known_error": "We have no test on bands as narrow as its holes', whose masses depend strongly on the functional, and whose real carriers often hop as small polarons, while in our tests the electrons' masses of 12 semiconductors were 8% off HSE06's."}, "notes": ["A carrier's mass is the harmonic mean over directions.", "The distance to the next band is the least at one k-point, among the states within 0.1 eV of the edge.", "Coordinates of k are in the reciprocal axes of the conventional cell.", "The remaining notes are on the crystal's structure and ground state.", "The gap in r²SCAN+rVV10 is typically 20 to 30% too narrow, by our tests."], "structure": {"cell": {"a": 6.576, "b": 6.618, "c": 11.693, "alpha": 98.12, "beta": 91.23, "gamma": 103.57}, "sites": [["Na", "2i", 0.0682, 0.1058, 0.1503], ["Na", "2i", 0.2262, 0.4021, 0.4384], ["C", "2i", 0.1057, 0.4788, 0.7142], ["C", "2i", 0.4794, 0.9129, 0.2358], ["O", "2i", 0.0204, 0.0583, 0.3486], ["O", "2i", 0.1784, 0.1752, 0.963], ["O", "2i", 0.3308, 0.3943, 0.2415], ["O", "2i", 0.4869, 0.7198, 0.4984], ["N", "2i", 0.0377, 0.3945, 0.6212], ["N", "2i", 0.4178, 0.0195, 0.6774], ["H", "2i", 0.0409, 0.9266, 0.3687], ["H", "2i", 0.1318, 0.9606, 0.6504], ["H", "2i", 0.172, 0.3056, 0.9346], ["H", "2i", 0.3138, 0.5117, 0.2036], ["H", "2i", 0.3246, 0.1701, 0.9565], ["H", "2i", 0.4521, 0.8185, 0.5609], ["H", "2i", 0.4807, 0.1983, 0.5648], ["H", "2i", 0.4708, 0.3801, 0.2219], ["S", "2i", 0.2001, 0.598, 0.8434], ["S", "2i", 0.3392, 0.8143, 0.1159]], "relaxed_in": "r²SCAN+rVV10", "starting_structure": "a calculated one from the Materials Cloud three-dimensional crystals database, as copied in the data set Massive Atomic Diversity"}, "values": {"electron_mass_mₑ": 2.0, "electron_masses_by_direction_mₑ": {"at 10° from [101]": 1.1, "at 25° from a": 2.8, "at 14° from the normal to the ac plane": 4.3}, "electron_mass_within_layers_mₑ": 1.6, "electron_density_of_states_mass_mₑ": 2.6, "effective_density_of_conduction_states_at_300_K_per_cm3": 1.1e+20, "conduction_bottom_at": "near k = (0.04, 0.06, −0.05)", "distance_to_the_next_conduction_band_eV": 0.16, "hole_mass_mₑ": 6.1, "hole_masses_by_direction_mₑ": {"at 2° from [110]": 2.7, "at 6° from the normal to the ab plane": 10, "at 6° from [1−10]": 41}, "hole_mass_within_layers_mₑ": 7.1, "hole_density_of_states_mass_mₑ": 7.0, "effective_density_of_valence_states_at_300_K_per_cm3": 4.6e+20, "valence_top_at": "zone-boundary point k = (0.5, 0, −0.5)", "distance_to_the_next_valence_band_eV": 0.08}, "ground_state": {"method": "r²SCAN+rVV10", "program": "dft", "energy_above_hull_meV_per_atom": 90, "magnetic_order": "none"}, "run_times": {"this_property": ["r²SCAN+rVV10 single point with band energies, 6 runs (40 atoms, 24 k-points): from 7 s (bands at 1 k-point) to 36 s (bands at 320 k-points) on 16 vCPUs (AMD EPYC), summing to 2.1 min.", "BoltzTraP2, band interpolation and Boltzmann transport (40 atoms, 9 bands, 593 irreducible k-points): 10 s on 4 vCPUs (AMD EPYC).", "Together these used 35 vCPU-minutes."]}}